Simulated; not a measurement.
{"formula": "InPS4", "space_group": "I-4", "property": "relaxed structure and ground state", "method": {"name": "PBE0", "program": "dft", "in_general": "The crystal is relaxed with density functional theory in a plane-wave PAW code, using PBE0, a hybrid functional with a quarter of exact exchange, with spin. DFT starts from a learned potential's guess (PET-MAD or PET-OMat) where that lies near the starting structure, and from the starting structure too where the guess goes far. A few collinear magnetic orders are tried wherever a moment survives, and the relaxation keeps the starting symmetry unless such an order lowers it. All this is at 0 K, for perfectly ordered crystals, without zero-point energy, spin–orbit coupling, a Hubbard U or long-range dispersion forces. Here r²SCAN relaxes each crystal first and searches its magnetic orders. PBE0 then relaxes it again on a coarser k-mesh, and its energy is corrected to the usual mesh by the change that r²SCAN shows between the two. In HSE06, where we tested it, that leaves an error of about 2 meV per atom in an insulator, and up to 20 in a metal. Where both functionals give a crystal no moments and a gap of over 0.15 eV, and r²SCAN shows that the coarser mesh displaces its structure, that is corrected in the same way."}, "values": {"volume_Å3_per_atom": 25.29, "density_g_per_cm3": 3.0, "formation_energy_eV_per_atom": -0.465, "band_gap_eV": 4.29, "least_direct_gap_eV": 4.4, "magnetic_order": "none"}, "structure": {"cell": {"a": 5.77, "c": 9.116}, "sites": [["In", "2a", 0, 0, 0], ["P", "2c", 0, 0.5, 0.25], ["S", "8g", 0.1971, 0.273, 0.3684]], "relaxed_in": "PBE0", "starting_structure": "a measured one from the Crystallography Open Database", "before_relaxation": {"space_group": "I-4", "cell": {"a": 5.623, "c": 9.058}, "sites": [["In", "2a", 0, 0, 0], ["P", "2c", 0, 0.5, 0.25], ["S", "8g", 0.1943, 0.2611, 0.3698]]}}, "measured": ["Measured at an unlisted temperature: a = 5.623 Å and c = 9.058 Å (Diehl and Carpentier, Acta Crystallographica B 34, 1097, 1978; COD 2106498). The relaxed volume is 6.0% larger. In the measured cell, the relaxed fractional coordinates put every atom within 0.07 Å of its measured place."], "notes_on_the_results": {"notes": ["Relaxed InPS₄: space group I-4, 6 atoms in the primitive cell, 25.29 Å³ per atom, 3.00 g/cm³", "Neighbours: In has 4 S at 2.49 Å [InS₄ tetrahedron, angles 103 to 122°]. P has 4 S at 2.04 Å. S has 1 P at 2.04 Å and 1 In at 2.49 Å (P–S–In 108°).", "Formation energy: −0.465 eV per atom, from tetragonal In (space group I4/mmm), black P (space group Cmce; measured enthalpies start from red P or else from white P, which lies higher) and orthorhombic S₈ (space group Fddd).", "Magnetism: no moments.", "r²SCAN had relaxed the crystal to 24.97 Å³ per atom.", "Band gap (PBE0): 4.29 eV, indirect, from the zone-boundary point k = (0.5, 0.5, 0) to Γ. The least direct gap is 4.40 eV, at the zone-boundary point k = (0.5, 0.5, 0). On this structure r²SCAN's gap is 2.95 eV, and its least direct gap is 2.99 eV. Here k is in the reciprocal axes of the conventional cell."]}, "run_times": {"this_calculation": ["r²SCAN single point, 4 runs (6 atoms): from 4 s (32 k-points) to 7 s (245 k-points) on 4 vCPUs (AMD EPYC), summing to 24 s.", "r²SCAN relaxation (6 atoms, 4×4×4 k-mesh, 5 steps): 7 s on 4 vCPUs (AMD EPYC).", "PBE0 relaxation (6 atoms, 32 k-points, 4 steps): 15 s on 16 vCPUs (Intel Xeon).", "r²SCAN single point with band energies, 2 runs (6 atoms, 4×4×4 k-mesh): 5 s (bands at 18 k-points) and 8 s (bands at 76 k-points) on 4 vCPUs (AMD EPYC).", "PBE0 single point with band energies (6 atoms, 4×4×4 k-mesh, bands at 2 k-points): 19 s on 16 vCPUs (Intel Xeon).", "Together these used 12 vCPU-minutes."]}}